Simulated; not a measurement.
{"formula": "IrSbS", "space_group": "Pbca", "property": "relaxed structure and formation energy", "method": {"name": "r²SCAN", "program": "our DFT code", "known_error": "On compounds other than oxides and halides in our tests, it missed measured formation enthalpies by 0.06 eV per atom and volumes by 1.6% on average. Its competing phases and elements may have used any of our builds. Put on one zero, their energies agreed within 0.13 meV per atom in nine of ten, but about one magnetic run in fifty ended in another state."}, "notes": ["A learned potential took the relaxation's first steps, and DFT finished it. No distortion of lower symmetry was looked for, except any that an order of spins or orbitals brings, so the crystal may be unstable against one.", "The values with spin–orbit coupling rest on a further run, with no atom moved. All the others leave it out. In our tests on six compounds, our DFT code and VASP differed by 0.01 eV per atom on average in the coupling's effect on the formation energy.", "The hull is built from a list of measured and predicted phases of these elements, in the same method. Most of those were relaxed by a learned potential and then loosely by DFT, which in a few left the potential's cell as it was.", "In our tests the cohesive energies of 22 transition metals missed by 0.4 eV per atom on average, and a compound carries its elements' errors in proportion.", "The formation energy is relative to fcc Ir, rhombohedral Sb and orthorhombic S₈.", "The gap in r²SCAN is typically 20 to 30% too narrow, by our tests."], "structure": {"cell": {"a": 6.074, "b": 6.159, "c": 12.189}, "sites": [["Ir", "8c", 0.0102, 0.1755, 0.1202], ["Sb", "8c", 0.118, 0.061, 0.3203], ["S", "8c", 0.1226, 0.6905, 0.5675]], "relaxed_in": "r²SCAN", "before_relaxation": {"source": "a guess, made by putting other elements into another crystal's structure, and relaxing or resizing it with learned potentials", "space_group": "Pbca", "cell": {"a": 6.09, "b": 6.163, "c": 12.22}, "sites": [["Ir", "8c", 0.0101, 0.1732, 0.1205], ["Sb", "8c", 0.1177, 0.059, 0.3203], ["S", "8c", 0.1217, 0.692, 0.5672]]}}, "values": {"formation_energy_eV_per_atom": -0.583, "energy_above_hull_meV_per_atom": 0, "cohesive_energy_eV_per_atom": 4.79, "band_gap_eV": 1.43, "gap_is_direct": false, "least_direct_gap_eV": 1.51, "density_g_per_cm3": 10.08, "volume_Å3_per_atom": 19.0, "magnetic_order": "none", "formation_energy_with_spin_orbit_eV_per_atom": -0.573, "band_gap_with_spin_orbit_eV": 1.43, "least_direct_gap_with_spin_orbit_eV": 1.5, "dimensions_of_bonding": 3, "is_polar": false, "nearest_neighbours_Å": {"Ir–S": 2.43, "Sb–S": 2.52}, "neighbours": {"Ir": "3 S (1 at 2.43, 1 at 2.44 and 1 at 2.46 Å) and 3 Sb (1 at 2.59, 1 at 2.60 and 1 at 2.62 Å)", "Sb": "1 S at 2.52 Å and 3 Ir (1 at 2.59, 1 at 2.60 and 1 at 2.62 Å) [2 more S at 3.45 to 3.49 Å]", "S": "3 Ir (1 at 2.43, 1 at 2.44 and 1 at 2.46 Å) and 1 Sb at 2.52 Å [SIr₃Sb tetrahedron, angles 97 to 124°]"}, "shortest_distances_of_other_pairs_Å": {"Sb–Sb": 3.47, "Ir–Ir": 3.64}, "lowest_mixture_of_other_formulas": [{"formula": "IrS2", "space_group": "Pnma", "share_of_atoms": 0.5, "formation_energy_eV_per_atom": -0.52, "structure_is_from": "the Materials Project"}, {"formula": "IrSb2", "space_group": "P2_1/c", "share_of_atoms": 0.5, "formation_energy_eV_per_atom": -0.434, "structure_is_from": "the Materials Project"}], "energy_above_that_mixture_meV_per_atom": -106}, "measured": ["Measured on IrSbS (tolovkite, P213): density 10.5 g/cm³.", "Measured on IrSbS (pyrite type, P213): density 10.45 g/cm³ (298 K, ordered, X-ray density).", "Measured on IrSbS (tolovkite, P213): density 10.5 g/cm³ (calculated from X-ray cell).", "Measured on SbIrS (Pca21): volume 18.23 Å³/atom (diffraction)."], "notes_on_the_results": {"notes": ["Through its 3 S, Ir shares an edge with 1 Ir, and corners with 4 Ir (Ir–S–Ir 120 to 124°). That count leaves out Sb.", "Another structure of this formula, one from the Materials Project in space group P2_13, lies 4 meV per atom below the crystal, which counts as a tie, and its volume is about 2% smaller.", "The relaxed crystal is itself among the listed phases, one built by analogy with a form of CoSbS.", "No moments survive from a start with parallel spins.", "The band gap is indirect, from Γ to a point near k = (0.45, 0.38, 0.03). The least direct gap lies at Γ. Here k is in the reciprocal axes of the conventional cell."]}, "run_times": {"relaxation_and_ground_state": ["The learned potential PET-MAD, first guess at the structure, which DFT may not use (24 atoms): 18 s on 4 vCPUs (AMD EPYC).", "Our DFT code, r²SCAN single point, 2 runs (24 atoms): 12 s (18 k-points) and 27 s (24 k-points, spin-polarised) on 4 vCPUs (AMD EPYC).", "Our DFT code, r²SCAN single point (24 atoms, 100 k-points): 12 s on 16 vCPUs (AMD EPYC).", "Our DFT code, r²SCAN relaxation (24 atoms, 24 k-points, 6 steps): 10 s on 16 vCPUs (AMD EPYC).", "Our DFT code, r²SCAN single point with band energies, 3 runs (24 atoms, 24 k-points): from 11 s (bands at 34 k-points) to 18 s (bands at 57 k-points) on 16 vCPUs (AMD EPYC), summing to 42 s.", "Our DFT code, r²SCAN+SOC single point with band energies (24 atoms, 18 k-points, bands at 15 k-points): 25 s on 16 vCPUs (AMD EPYC).", "Together these used 28 vCPU-minutes."]}}